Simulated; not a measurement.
{"formula": "Ba3U4O12", "space_group": "C2/m", "property": "magnetic ordering temperature, exchange couplings and magnons", "method": {"name": "r²SCAN+U (U = 1 eV on uranium) fit to collinear orders' energies, with a classical Monte Carlo", "program": "The DFT code and UppASD 6.0.2", "known_error": "Our tests had too few crystals with such spins to give its error."}, "notes": ["The couplings are from the energies of collinear orders, with the relaxed crystal held. 25 runs were made, in cells of up to 76 atoms. The k-meshes have 8 to 27 points.", "The Curie–Weiss temperature is much rougher than an ordering temperature, and can have the wrong sign where couplings compete.", "With a U the couplings and magnons may still be too strong. Classical spins order too low, which can hide that in the temperature.", "An element's sites are numbered as they come in the structure.", "The remaining notes are on the crystal's structure and ground state.", "The ground state's moments on uranium are the spins alone, without the orbital moments that spin–orbit coupling brings. The real moments on uranium, and their order, may be quite different, or they may vanish.", "In our tests on UO₂, CeO₂ and CeF₃, the gap in r²SCAN+U was about 1 to 3 eV too narrow (against the measured gaps in Chen and Kaltsoyannis, J. Phys. Chem. C 126, 11426, 2022; Lukens et al., Chemical Science, 2023; and Itoh et al., Journal of Luminescence, 2009).", "With spin–orbit coupling a gap in r²SCAN+U is usually too narrow, so it needn't be nearer the real one than the gap without.", "r²SCAN+U can choose the wrong magnetic order, or give one to a crystal that really has none.", "With a U, an order of the f orbitals can distort a crystal far more than it really does."], "caution": "The crystal's structure or ground state is in some doubt; see the notes after the results.", "values": {"neel_temperature_K": null}, "structure": {"cell": {"a": 12.293, "b": 8.741, "c": 8.76, "beta": 134.49}, "sites": [["Ba", "2a", 0, 0, 0], ["Ba", "2b", 0, 0.5, 0], ["Ba", "2c", 0, 0, 0.5], ["U", "4e", 0.25, 0.25, 0], ["U", "4f", 0.25, 0.25, 0.5], ["O", "4i", 0.2586, 0, 0.5415], ["O", "4i", 0.268, 0, 0.9891], ["O", "8j", 0.009, 0.2146, 0.7467], ["O", "8j", 0.2154, 0.2388, 0.2087]], "relaxed_in": "r²SCAN+U (U = 1 eV on uranium)", "starting_structure": "a calculated one from the Alexandria database"}, "ground_state": {"method": "r²SCAN+U", "program": "dft", "energy_above_hull_meV_per_atom": 46, "magnetic_order": "antiferromagnetic"}, "notes_on_the_results": {"notes": ["Because of the f moments of U, none of the figures below is given as a value.", "They are fitted to E = −Σ J e·e over pairs of unit vectors, so a positive J favours parallel spins. There are 16 couplings, out to 7.5 Å, which take in those of longer bonds. Of the couplings, 5 are too small to tell from none, and taken as none. The fit misses the energies by 0.03 meV per spin, where those energies span 4.0 meV per spin. The spins are U2 2.0 and U1 1.0 μB, by the orders' net moments. Spin–orbit coupling is left out, and the functional describes the f moments of U badly, so what follows may be far from the truth.", "The chief couplings in meV, each with the first atom's number of such neighbours and how their spins lie: U2–U2 −0.09 (2 at 4.37 Å, opposed), +0.08 (2 at 6.15 Å, parallel); U1–U1 −1.39 (2 at 4.37 Å, opposed), −0.10 (2 at 6.15 Å, parallel), −0.08 (2 at 6.25 Å, parallel), −0.05 (2 at 7.54 Å, opposed); U2–U1 +0.68 (2 at 4.38 Å, parallel), +0.53 (2 at 4.38 Å, parallel), +0.06 (4 at 6.19 Å, opposed), +0.04 (2 at 6.19 Å, opposed).", "All of one atom's couplings add up to: U2 +2.45, U1 +4.63 meV. In such a sum each counts as positive where it favours this order. In the model, parallel spins lie 1.2 meV per spin above this order, with the structure held.", "In the model this order is stable against every small turn, so no spiral, canting or other order lies lower.", "In a classical Monte Carlo (UppASD) it orders at 9.0 K, against 15 K in mean field. The Curie–Weiss temperature is +5.9 K for these classical spins.", "Magnons, by UppASD's linear spin-wave theory without anisotropy: their band is 11 meV wide, and long waves travel at 0.77 km/s in the fastest direction and 0.60 in the slowest.", "With the same couplings, quantum spins that all had one S would have mean-field and Curie–Weiss temperatures (S + 1)/S times as large as these classical ones. But the model's moments differ in size, and if the real spins do too, no such factor holds.", "The remaining notes are on the crystal's structure and ground state.", "The crystal's relaxation began in space group Im-3 with 19 atoms in the primitive cell, and didn't keep that symmetry.", "The ground state's band edges weren't searched for again with spin–orbit coupling, so its gap with that may be too wide."]}, "run_times": {"this_property": ["r²SCAN+U single point, 25 runs (spin-polarised): from 49 s (38 atoms, 3×3×3 k-mesh) to 6.6 min (76 atoms, 2×2×2 k-mesh) on 16 vCPUs, summing to 84 min.", "UppASD, classical Heisenberg Monte Carlo temperature scan with the model's ground state and spin waves (8 spins and 64 couplings per cell, supercells of some thousands of spins): 20 s on 16 vCPUs (Intel Xeon).", "Together these used 23 vCPU-hours."]}}